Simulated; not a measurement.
{"formula": "Sc2Bi", "space_group": "I4/mmm", "property": "plasma frequency and Fermi velocity", "method": {"name": "r²SCAN", "program": "The DFT code and BoltzTraP2 26.3.1", "known_error": "In our tests on 28 metals, its plasma frequencies missed the measured ones by 13% in the median and were mostly too high, most of all in the magnets Fe and FeSn, at 1.7 and 2.6 times the measured."}, "notes": ["BoltzTraP2 interpolated the bands from 161 irreducible k-points. The sums over the Fermi surface are at 300 K, without spin–orbit coupling. The plasma frequency is Drude's, unscreened. All electrons are taken to have one mean free path λ, which isn't calculated. Correlations that make electrons heavier are left out.", "These are the figures of the magnetic order that is given, and can change much with that order.", "The remaining notes are on the crystal's structure and ground state.", "r²SCAN can give a metal moments that are too large, or that the real one lacks, and can choose the wrong order."], "caution": "The crystal's structure or ground state is in some doubt; see the notes after the results.", "structure": {"cell": {"a": 4.334, "c": 15.874}, "sites": [["Sc", "4c", 0, 0.5, 0], ["Sc", "4e", 0, 0, 0.1703], ["Bi", "4e", 0, 0, 0.3593]], "relaxed_in": "r²SCAN", "starting_structure": "a calculated one from the Open Quantum Materials Database"}, "values": {"plasma_frequency_eV": 2.51, "rms_fermi_velocity_1e5_m_per_s": 2.95, "resistivity_times_mean_free_path_1e-16_ohm_m2": 24.2, "lowest_plasma_frequency_eV": 2.24, "highest_plasma_frequency_eV": 2.64, "resistivity_times_mean_free_path_along_best_axis_1e-16_ohm_m2": 22.5, "resistivity_times_mean_free_path_along_worst_axis_1e-16_ohm_m2": 28.8, "spin_polarisation_of_current_percent": 24}, "ground_state": {"method": "r²SCAN", "program": "dft", "energy_above_hull_meV_per_atom": 29, "magnetic_order": "ferromagnetic"}, "notes_on_the_results": {"notes": ["The plasma frequency is 2.64 eV in the ab plane and 2.24 along c, with a root mean square of 2.51.", "The resistivity times λ is 22.5 × 10⁻¹⁶ Ω m² in the ab plane and 28.8 along c, with a harmonic mean of 24.2.", "The mean plasma frequency is 1.98 eV for the majority spin and 1.55 eV for the minority spin, which add in squares. In these sums the two spins have 0.50 and 0.20 states per eV and atom, with root-mean-square velocities of 2.74 and 3.42 × 10⁵ m/s. With one relaxation time, the current's spin polarisation is 24%, in favour of the majority spin.", "The remaining notes are on the crystal's structure and ground state.", "The crystal lies 29 meV per atom above another structure of this formula, one built by analogy with a form of Sc₂Sb, in space group P4/nmm."]}, "run_times": {"this_property": ["r²SCAN single point with band energies, 3 runs (6 atoms, 576 k-points, spin-polarised): from 14 s (bands at 161 k-points) to 21 s (bands at 320 k-points) on 16 vCPUs (Intel Xeon), summing to 52 s.", "BoltzTraP2, band interpolation and Boltzmann transport, 2 runs (6 atoms, 10 bands): 5 s (60 irreducible k-points) and 5 s (161 irreducible k-points) on 4 vCPUs (AMD EPYC).", "Together these used 15 vCPU-minutes."]}}